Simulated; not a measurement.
{"formula": "Fe3Ni2Ir4", "space_group": "C2/m", "property": "orbital make-up of the electronic states", "method": {"name": "r²SCAN, with Löwdin's projections of the states", "program": "our DFT code", "known_error": "In our tests on 61 crystals, our DFT code and VASP agreed within 0.05 eV on a centre and 1 point on a share nine times in ten, but another choice of orbitals often changes a share by 10 to 60% of itself, and typically moves a centre by 0.1 eV, or by 0.3 for an early metal's d and 0.7 for a metal's p."}, "notes": ["Our DFT code projects the states on free atoms' orbitals, made orthogonal by Löwdin's method, and our own script averages over energy, so counts and shares are approximate.", "A shell's centre is the mean energy of the middle 80% of its filled states, over all its element's atoms, and its marks are the means around their 10% and 90% points. Its count includes its share of the bonds, so a formally empty shell has one too.", "Energies are from the Fermi level, and states are counted down to −12 eV. A shell may have gaps between its marks, so its centre is a mean and needn't be a level. Weight in a distant band can pull a mark far out, and the centre too.", "Densities of states are of both spins, and are converged to about 5%, except beside narrow peaks and in dips. Those at the Fermi level are averaged over about 0.1 eV, so beside a steep edge they take in its tail.", "The rest of the states lies in shells that aren't named, such as most elements' outer s, or in no orbital, as between the atoms. Most metals' empty p shells aren't projected on, so their neighbours' counts and shares take in part of that weight.", "These states are calculated without spin–orbit coupling, which would split Ir 5d.", "The remaining notes are on the crystal's structure and ground state.", "r²SCAN puts the magnetic metals Cr, Fe and Co too low in energy beside many of their compounds, so one that has been made can seem unstable, most of all where that element is among its competing phases.", "r²SCAN can give a metal moments that are too large, or that the real one lacks, and can choose the wrong order."], "structure": {"cell": {"a": 13.576, "b": 2.69, "c": 7, "beta": 115.26}, "sites": [["Fe", "2a", 0, 0, 0], ["Fe", "4i", 0.1464, 0, 0.671], ["Ni", "4i", 0.3308, 0, 0.0086], ["Ir", "4i", 0.1893, 0, 0.3239], ["Ir", "4i", 0.4809, 0, 0.6722]], "relaxed_in": "r²SCAN", "starting_structure": "a calculated one from the Alexandria database"}, "values": {"filled_shells": {"Fe 3d": {"electrons_per_atom": 6.6, "centre_eV": -3.36, "lower_mark_eV": -5.6, "upper_mark_eV": -0.9}, "Ni 3d": {"electrons_per_atom": 8.8, "centre_eV": -2.15, "lower_mark_eV": -4.1, "upper_mark_eV": -0.7}, "Ir 5d": {"electrons_per_atom": 8.0, "centre_eV": -3.71, "lower_mark_eV": -6.3, "upper_mark_eV": -0.9}}, "states_at_the_fermi_level_per_eV_per_atom": 0.84, "mean_states_per_eV_per_atom_in_ranges_from_the_fermi_level": {"−1.5 to 0 eV": 1.18, "−0.3 to 0 eV": 0.95, "0 to 0.3 eV": 0.87, "0 to 1.5 eV": 0.96}, "shares_at_the_fermi_level_percent": {"Ir 5d": 42, "Fe 3d": 24, "Ni 3d": 23, "the rest": 11}, "states_at_the_fermi_level_per_eV_per_atom_of_its_element": {"Fe 3d": 0.61, "Ni 3d": 0.88, "Ir 5d": 0.79}}, "ground_state": {"method": "r²SCAN", "program": "our DFT code", "energy_above_hull_meV_per_atom": 102, "magnetic_order": "antiferromagnetic"}, "notes_on_the_results": {"notes": ["Within 1.5 eV of the Fermi level the density of states, per eV and atom and averaged over about 0.1 eV, is highest (1.58) at the lower end of that range. Within 1.5 eV of the Fermi level it is lowest (0.77) at +0.95 eV."]}, "run_times": {"this_property": ["Our DFT code, r²SCAN single point with density of states (18 atoms, 13×13×13 k-mesh, 25×25×25 k-mesh for the density of states, spin-polarised): 18 min on 32 vCPUs (AMD EPYC)."]}}